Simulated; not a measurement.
{"formula": "BaCd2As2", "space_group": "P-3m1", "property": "point defect", "of": {"defect": "Er on Cd's site"}, "method": {"name": "HSE06 supercell at one k-point, with the atoms held where r²SCAN+rVV10 left them after a search in PBEsol, and corrected for its size, with the 4f electrons of Er held in the core, as many as Er³⁺ has", "program": "VASP 6.6.1, with our DFT code for the band gap and the permittivities, and pydefect 0.10.1 for the correction", "known_error": "This sort of defect wasn't checked systematically, but donors' levels deeper than 0.1 eV were 0.3 eV from measured ones on average, and anion vacancies' 0.5 eV; any level at which the 4f shell of Er gains or loses an electron is missing, and so is any charge that needs one."}, "notes": ["Charges from +1 to −1 were calculated, in a supercell of 50 atoms whose images lie 11.0 Å apart. There, at one mean-value k-point, away from Γ, VASP relaxed ten defect structures with PBEsol, and then, with r²SCAN+rVV10, the best at each charge that the defect held. A relaxation stops, often at its first step in the second functional, once it is predicted to gain under 4 meV more in the first or 8 meV in the second, and that gain is counted. One that runs out of steps may have up to 50 meV left. The size correction (after Kumagai and Oba) uses a static permittivity of 19 to 23 by axis.", "Only the nearest neighbours are listed, so longer bonds may be left out.", "A shallow level's depth isn't the hybrid's own, since the model takes its mass and permittivity from the study in r²SCAN."], "caution": "Some of these results are doubtful; see the notes after them.", "values": {"host_band_gap_eV": 0.98, "stable_charges": [1, 0], "transition_levels": [{"charges": "+1/0", "above_valence_band_eV": 0.98, "below_conduction_band_eV": 0.0, "kind": "shallow donor"}]}, "structure": {"cell": {"a": 4.521, "c": 7.688}, "sites": [["Ba", "1a", 0, 0, 0], ["Cd", "2d", "1/3", "2/3", 0.3708], ["As", "2d", "1/3", "2/3", 0.7367]], "relaxed_in": "r²SCAN+rVV10", "starting_structure": "a calculated one from the Materials Project"}, "ground_state": {"method": "r²SCAN+rVV10", "program": "our DFT code", "energy_above_hull_meV_per_atom": 0, "magnetic_order": "none"}, "notes_on_the_results": {"notes": ["VASP then ran HSE06 on two of the defect's structures and on the perfect cell, with the atoms held. Those are the states that were stable in r²SCAN or might become so, and the hybrid hasn't tested any other charge. The valence-band top is the perfect cell's highest level, moved by r²SCAN's step from its k-point to the true top, and the gap of 1.0 eV is HSE06's by our DFT code.", "As the Fermi level rises through the gap, the defect's charge goes from +1 to 0. (+1/0) is shallow: no deeper state of its electron was found, and a hydrogen-like model with a calculated band mass of 0.12 free-electron masses binds it by under 0.01 eV. No negative state was found to be stable in the gap.", "Counting from the valence-band top, the study from r²SCAN+rVV10's energies, in the same gap, has (+1/0) shallow, under 0.01 eV from the conduction-band bottom by a hydrogen-like model.", "At a charge of +1, it has 4 As at 2.72 to 2.76 Å and 3 Cd at 3.29 Å, where Cd had 4 As at 2.74 to 2.81 Å and 3 Cd at 3.28 Å.", "In HSE06 some of the charge is in a band at a charge of 0, so that state is left out.", "The 4f electrons of Er are held in the core, so any band edge, level or trapping that they would bring is left out. At a charge of −1 the extra electrons spread widely from each of the search's usual starting structures that settled in PBEsol, whose conduction band lies too low. So four distorted starting structures were relaxed again at a k-point where that band lies 0.64 eV higher. None gave a settled structure with those electrons localised in the gap. A DX centre isn't ruled out.", "These further numbers aren't settled. A state at a charge of 0 isn't counted, since some of the charge is in a band. If it is counted, then by HSE06's own states, at +1 and 0, (+1/0) lies 0.19 eV inside the conduction band. The energy of so spread an electron depends on the cell. At its one k-point, the perfect crystal's lowest empty level lies 0.36 eV above the conduction-band bottom, and the electron gains up to 0.10 eV by exchange with itself.", "The remaining notes are on the crystal's structure and ground state.", "Learned potentials relaxed some other structures of this formula and put them higher, and DFT didn't calculate them, so one may still be lower.", "At its size, the gap in r²SCAN+rVV10 is typically 20 to 40% too narrow, by our tests, and can be under half the real one."]}, "run_times": {"this_property": ["Our DFT code, r²SCAN single point, 2 runs (5 atoms): 4 s (75 k-points) and 6 s (320 k-points) on 4 vCPUs (AMD EPYC).", "Our DFT code, r²SCAN single point with band energies, 5 runs (5 atoms, 196 k-points): from 5 s (bands at 6 k-points) to 11 s (bands at 118 k-points) on 4 vCPUs (AMD EPYC), summing to 35 s.", "Our DFT code, HSE06 single point with band energies (5 atoms, 144 k-points, bands at 1 k-point): 22 s on 16 vCPUs (AMD EPYC).", "Our DFT code, r²SCAN single point with band energies (5 atoms, 196 k-points, bands at 4 k-points): 13 s on 4 vCPUs (Intel Xeon).", "Our DFT code, r²SCAN DFPT Γ-point phonons, permittivity and Born charges with their ground state (5 atoms, 320 k-points, 845-point k-mesh for the density and further k-points of its own for the field's response): 42 s on 16 vCPUs (AMD EPYC).", "pydefect, finite-size charge corrections, 10 runs: 2 to 3 s each on 4 vCPUs, summing to 23 s.", "Its runs, timed or not, include those on the perfect crystal, and the semilocal search for the defect's structures."]}}